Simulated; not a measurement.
{"material": "amorphous Ga₅₀In₂₇Sn₂₃ oxide", "nominal_atomic_percent": {"Ga": 19.12, "In": 10.33, "O": 61.76, "Sn": 8.8}, "how_its_cells_were_made": "The learned potential PET-MAD-S 1.6 cooled 6 melts of about 102 atoms (starting temperature 3400 to 4200 K) at 76 to 93 K/ps, with its pressure corrected to DFT's, to 45% of their starting temperature, and then to 300 K in a few ps. VASP, in r²SCAN+rVV10 without spin, then relaxed each glass's atoms and volume at 0 K. Springs kept the hot anions from pairing. So fast a quench leaves more disorder than a real glass has, and the composition may really crystallise or unmix.", "cells": 6, "density": {"method": "The volume that VASP's r²SCAN+rVV10 gave after the learned potential's quench.", "known_error": "It was 4% from the measured density (root mean square) in 45 oxide glasses and dense films.", "g_per_cm3": 6.14}, "thermal_conductivity": {"method": "Calculated by the harmonic theory of Allen and Feldman, in r²SCAN+rVV10 without spin, by our plane-wave PAW DFT code. That relaxed each cell's atoms again at its volume, to 0.003 eV/Å, and found its force constants by perturbation theory, at 500 eV and Γ. They were interpolated to 4×4×4 wavevectors, with the long-ranged forces of the Born charges. A mode's diffusivity sums its couplings to the others by the heat flux, and we gave that sum's delta function a Gaussian's standard deviation of 1 to 1.1 meV, which is four spacings of the lower half of the modes. The modes have Bose–Einstein statistics, and the structure is frozen at every temperature. Anharmonicity, the long free paths of sound waves, any electrons' heat and a film's interfaces are left out.", "known_error": "It usually reads low, and it failed its check on films. For about 55 bulk oxide glasses at room temperature, it gave a median 0.8 of the measured value, and 0.65 to 1.1 for eight in ten. About a quarter of those were measured as diffusivities, which we multiplied by our own heat capacities. For 19 oxide and nitride films the median was 0.8 too, but that range was 0.5 to 1.6, and it predicted the changes between one laboratory's films no better than assuming none. In–Zn and In–Ga–Zn oxides read 0.45 to 0.75, and no oxide of Hf or Zr could be checked. Other temperatures are nearly unchecked, and the cold values can be much lower still, as Si₃N₄'s was at 100 K.", "numerical_tests": "In tests on three to fourteen oxide cells each, other k-points, a higher cutoff or HSE06 moved the value at 300 K by under 2%. Twice the atoms moved Al₂O₃'s by 2%, and SiO₂'s by −1 ± 8%. VASP's force constants, with our own sum, agreed within 3% in two cells.", "at_300_k_w_per_m_k": 0.836, "its_standard_error_over_the_cells": 0.02, "by_cell_at_300_k_w_per_m_k": {"1": 0.813, "2": 0.843, "3": 0.771, "4": 0.864, "5": 0.858, "6": 0.865}, "thermal_diffusivity_at_300_k_mm2_per_s": 0.328, "by_temperature_w_per_m_k": {"100 K": 0.451, "150 K": 0.603, "200 K": 0.709, "250 K": 0.783, "300 K": 0.836, "400 K": 0.9, "500 K": 0.935, "600 K": 0.956}}, "minimum_thermal_conductivity": {"method": "Cahill and Pohl's formula, for comparison, with the speeds of sound from Voigt's averages of VASP's r²SCAN+rVV10 elastic constants. For those a learned potential proposed how the ions follow a strain.", "known_error": "For about 75 oxides and nitrides, the value at 300 K was a median 1.0 times the measured one, and 0.7 to 1.6 for eight in ten. Such cells' Young's moduli average about a fifth under the measured ones, so the speeds are probably a tenth low.", "longitudinal_and_transverse_speeds_km_per_s": [5.38, 2.74], "at_300_k_w_per_m_k": 1.0, "at_high_temperature_w_per_m_k": 1.1}, "thermodynamics": {"method": "Our harmonic sums over the same r²SCAN+rVV10 modes of our DFT code, at constant volume.", "known_error": "They weren't checked against measurements. They leave out anharmonicity, expansion, the glass transition and the configurational entropy.", "heat_capacity_j_per_g_k": {"100 K": 0.175, "150 K": 0.261, "200 K": 0.328, "250 K": 0.378, "300 K": 0.415, "400 K": 0.463, "500 K": 0.49, "600 K": 0.506}, "vibrational_entropy_at_300_k_j_per_k_and_mole_of_atoms": 20.0, "zero_point_energy_mev_per_atom": 67.7}, "vibrations": {"method": "Our sums over the same harmonic r²SCAN+rVV10 modes and Allen–Feldman diffusivities of our DFT code, with the cells pooled. A participation ratio is 1 where all atoms share a mode's energy equally.", "known_error": "They weren't checked against measurements. In four cells of various glasses, VASP's wavenumbers agreed within about 5 cm⁻¹ (root mean square). So small a cell describes the lowest band poorly, and overstates a localised mode's participation ratio.", "columns": ["per cent of the modes", "their mean diffusivity in mm²/s", "per cent of the conductivity at 300 K", "their mean participation ratio at Γ", "per cent of the infrared intensity at Γ, by the Born charges of every cell"], "by_wavenumber_per_cm": {"0 to 50": [1.4, 0.933, 5.3, 0.14, 0.1], "50 to 100": [7.4, 0.516, 15.1, 0.26, 1.0], "100 to 150": [10.4, 0.437, 17.7, 0.33, 1.9], "150 to 200": [9.7, 0.402, 14.9, 0.38, 3.5], "200 to 250": [9.3, 0.334, 11.3, 0.4, 6.3], "250 to 300": [8.3, 0.272, 7.9, 0.38, 8.3], "300 to 350": [6.7, 0.217, 4.8, 0.36, 7.0], "350 to 400": [5.5, 0.201, 3.4, 0.27, 7.9], "400 to 450": [5.6, 0.228, 3.6, 0.25, 11.8], "450 to 500": [5.8, 0.246, 3.8, 0.25, 14.0], "500 to 550": [5.9, 0.262, 3.8, 0.26, 14.0], "550 to 600": [5.9, 0.242, 3.2, 0.25, 8.4], "600 to 650": [5.9, 0.213, 2.5, 0.24, 6.3], "650 to 700": [4.7, 0.185, 1.6, 0.18, 3.9], "700 to 750": [4.1, 0.129, 0.9, 0.12, 2.8], "750 to 800": [2.7, 0.075, 0.3, 0.07, 2.0], "800 to 850": [0.8, 0.036, 0.0, 0.04, 0.5]}}, "dielectric_response": {"method": "Perturbation theory in r²SCAN+rVV10 by our DFT code, on a shifted 2×2×2 mesh, with the ions' part from the harmonic modes at Γ. One soft mode can dominate that part in a cell, so these are medians over every cell.", "known_error": "These weren't themselves checked against measurements. In 356 oxide cells both constants were a median 2% above those of a method in VASP, whose static constant erred by about 25% against measured oxides. That one was 1.6 to 1.8 times too high for five of nine films with much La or Zr, and only 0.4 to 0.6 of the four highest measured constants, those of Nb₂O₅, SrTa₂O₆, LaLuO₃ and a bismuth borate.", "electronic_dielectric_constant": 4.07, "static_dielectric_constant": 14.2, "mean_born_charges_e": {"Ga": 3.02, "In": 3.31, "O": -2.07, "Sn": 4.01}}, "run_times": ["r²SCAN+rVV10 relaxation, perturbation theory with a field and Allen–Feldman sums in our DFT code, 6 runs (102 atoms): 595 to 805 s each on 16 vCPUs (AMD EPYC)."]}